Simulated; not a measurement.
{"formula": "AgCuHgSnS4", "space_group": "I-4", "property": "Mössbauer parameters", "of": {"nucleus": "119Sn"}, "method": {"name": "r²SCAN", "program": "dft", "known_error": "In our tests its isomer shifts missed 27 measured ones by 0.12 mm/s on average, and its splittings were typically a quarter off, and too large for tin(II)."}, "notes": ["The parameters are for atoms at rest. The splitting has the sign of eQVzz, for the excited nucleus's tabulated quadrupole moment Q of −132 mb (Stone, IAEA, INDC(NDS)-0833, 2021).", "The isomer shift is against CaSnO₃ or SnO₂, from the density at the nucleus by a straight line that is fitted to measured shifts. How well it ranks similar crystals hasn't been tested.", "Spin–orbit coupling is left out, which can move the gradients at and beside Hg and Sn. In our tests it moved some heavy elements' by next to nothing, and Bi's in Bi₂Se₃ by over half.", "The remaining notes are on the crystal's structure and ground state.", "r²SCAN puts Cu's and Ag's filled d levels too high, so such a compound's gap is typically 0.6 to 1.1 eV too narrow, and can close."], "values": {"sites": {"Sn": {"isomer_shift_mm_per_s": 1.58, "quadrupole_splitting_mm_per_s": 0.02, "Vzz_1e21_V_per_m2": -0.27, "asymmetry": 0, "Vzz_axis": "along c"}}}, "structure": {"cell": {"a": 5.741, "c": 11.132}, "sites": [["Ag", "2a", 0, 0, 0], ["Cu", "2b", 0, 0, 0.5], ["Hg", "2c", 0, 0.5, 0.25], ["Sn", "2d", 0, 0.5, 0.75], ["S", "8g", 0.2198, 0.2427, 0.6176]], "relaxed_in": "r²SCAN", "starting_structure": "a calculated one from the Open Quantum Materials Database"}, "ground_state": {"method": "r²SCAN", "program": "dft", "energy_above_hull_meV_per_atom": 2, "magnetic_order": "none"}, "notes_on_the_results": {"notes": ["By Löwdin's projections, Sn's valence shell holds 1.23 s and 1.95 p electrons, of which the p orbital along the axis of Vzz holds 0.64 electrons, and the two across it 0.65 each on average. These counts move charge from anions to cations, so they compare only between sites with like neighbours, and to about 0.03 electron. So small an imbalance says little about the gradient. In a few test crystals an s electron was worth about +3.6 mm/s of shift, and a p electron −0.4."]}, "run_times": {"this_property": ["r²SCAN single point with electric field gradients, 2 runs (8 atoms): 12 s (1,024 k-points) and 23 s (2,304 k-points) on 16 vCPUs (AMD EPYC).", "r²SCAN single point (8 atoms, 576 k-points): 53 s on 4 vCPUs (Intel Xeon).", "Together these used 13 vCPU-minutes."]}}